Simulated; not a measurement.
{"material": "AlN with B on 16.7% of the cation sites, as a (0001) film at +3% biaxial strain", "wanted": "its permittivity, stiffness and piezoelectric constants", "series": ["AlN with 8 X on cation sites, in a cell of 48 formula units, as a film at +3% strain: the element X changes", "AlN with n B on cation sites, in a cell of 48 formula units, as a film at +3% strain: the number n changes", "AlN with 8 B on cation sites, in a cell of 48 formula units, as a film: the strain changes", "Wurtzites with 8 B on cation sites, in a cell of 48 formula units, as a film at +3% strain: the host changes"], "method": "Plane-wave PAW DFT in our DFT code, at 0 K, in a neutral periodic cell of 48 formula units, Al40B8N48, with a smooth cutoff centred at 570 eV (510 in HSE06). Structures were searched with the learned potential PET-MAD, and relaxed on the forces of r²SCAN+rVV10. The cations are in one fixed quasi-random arrangement. The film is a bulk cell with no surfaces, whose plane is held at this strain from the same composition's stress-free wurtzite phase (positive is tensile). Its height is free. Values in r²SCAN, PBEsol and LDA are each relaxed again in that functional, on its own lattice. Gaps are between the last filled and the first empty level on four k-points that include Γ, after a search for lower electronic states, and HSE06's are on the r²SCAN+rVV10 structures. Optical permittivities and Born charges are by perturbation theory, on k-points that our DFT code refines. The ions' harmonic response, the stiffness and the Berry phases are by finite differences on the k-point (¼, ¼, ¼).", "definitions": "Permittivities are relative and at fixed strain, stiffnesses are at fixed field, and piezoelectric constants are the proper ones. All are those of one domain, with no part from moving walls, hopping defects or a change of phase. Axis 3 is c, from a cation to the anion that it bonds along c, and the tensors are averaged about it. d33f = e33/C33 and e31f = e31 − e33·C13/C33 are a clamped film's, kt² = e33²/(e33² + ε₀·ε33·C33), and the sound speed is the longitudinal one at open circuit. Stiffnesses are the slopes of the stress in the strained state, and C13 is that of σ3. The effective polar frequency is that at which one vibration with all the Born charges' strength would give the ions' part of the permittivity. The shifts are means along axis 3, for a field or a strain along it, and linearity is tested only there. Coordinations are Hoppe's effective ones.", "known_errors": ["Mean errors of r²SCAN+rVV10 against measurements at room temperature, with marks that were set beforehand: undoped wurtzites' stiffness, 5% on 15 values (mark 10%); undoped wurtzites' piezoelectric constants, 17% on 6 values (mark 20%); undoped wurtzites' static permittivity, 8% on 5 values (mark 15%); AlScN's stiffness, 5% on 14 values (mark 10%) and 8% on 6 changes with doping (mark 50%); AlScN's piezoelectric constants e, 10% on 11 values (mark 20%) and 22% on 2 changes with doping (mark 50%); AlScN's piezoelectric constants d, 13% on 7 values (mark 30%); d33 in wurtzite alloys other than AlScN, 57% on 4 values (mark 30%), which misses; their gain in d33, 37% on 6 changes with doping (mark 50%); AlN alloys' coupling, 36% on 7 values (mark 30%) and 65% on 2 changes with doping (mark 50%), which misses; AlN alloys' sound speed, 6% on 5 values (mark 7%) and 20% on 3 changes with doping (mark 50%); AlN alloys' static permittivity, 19% on 8 values (mark 20%); wurtzites' optical permittivity, 12% on 11 values (mark 10%) and 37% on 5 changes with doping (mark 50%), which misses.", "For AlN and its alloys alone, the sizes were off by these amounts: static permittivity −35 to +15% (9 values); constants e −13 to +24% (14 values); constants d −22 to +28% (9 values); coupling −4 to +94% (7 values); stiffness −16 to +14% (19 values); optical permittivity −6 to −3% (3 values).", "Most alloys' measured values are films' or resonators', and laboratories differ by up to about half, so that error may not all be the method's. Strained films, GaN's piezoelectric constants and hosts other than AlN, GaN and ZnO weren't checked against measurements.", "Against denser k-meshes, in three alloys, the semilocal permittivities, stiffnesses and e33 moved by 0.2% at most, and the shears' e by under 2%.", "In 8 polar cells VASP, along our DFT code's patterns of shifts, differed on average by 12.6% in the ions' part of ε33, 1.2% in e33 and 0.3% in C33.", "In 12 nitride alloys, the standard deviation between two or three quasi-random arrangements was 0 to 8% in e33, 1 to 12% in d33f and 0 to 5% in ε33."], "phases": {"wurtzite": {"static_permittivity_33": {"r²SCAN+rVV10": 10.42, "r²SCAN": 10.4, "PBEsol": 11.26, "LDA": 10.94}, "static_permittivity_11": {"r²SCAN+rVV10": 9.56, "r²SCAN": 9.53, "PBEsol": 10.52, "LDA": 10.02}, "optical_permittivity_33": {"r²SCAN+rVV10": 4.52, "r²SCAN": 4.5, "PBEsol": 4.92, "LDA": 4.81}, "optical_permittivity_11": {"r²SCAN+rVV10": 4.46, "r²SCAN": 4.44, "PBEsol": 4.85, "LDA": 4.72}, "e33_C_per_m2": {"r²SCAN+rVV10": 2.21, "r²SCAN": 2.15, "PBEsol": 2.38, "LDA": 2.37}, "e31_C_per_m2": {"r²SCAN+rVV10": -0.19, "r²SCAN": -0.18, "PBEsol": -0.16, "LDA": -0.33}, "e15_C_per_m2": {"r²SCAN+rVV10": 0.05, "r²SCAN": 0.06, "PBEsol": 0.02, "LDA": 0.11}, "d33f_pm_per_V": {"r²SCAN+rVV10": 6.8, "r²SCAN": 6.59, "PBEsol": 8.01, "LDA": 7.72}, "e31f_C_per_m2": {"r²SCAN+rVV10": -0.94, "r²SCAN": -0.9, "PBEsol": -1.02, "LDA": -1.26}, "thickness_coupling_kt2_percent": {"r²SCAN+rVV10": 14.0, "r²SCAN": 13.3, "PBEsol": 16.0, "LDA": 15.9}, "C33_GPa": {"r²SCAN+rVV10": 325, "r²SCAN": 326, "PBEsol": 297, "LDA": 307}, "C11_GPa": {"r²SCAN+rVV10": 347, "r²SCAN": 347, "PBEsol": 309, "LDA": 349}, "C12_GPa": {"r²SCAN+rVV10": 94, "r²SCAN": 93, "PBEsol": 81, "LDA": 101}, "C13_GPa": {"r²SCAN+rVV10": 110, "r²SCAN": 108, "PBEsol": 108, "LDA": 121}, "C44_GPa": {"r²SCAN+rVV10": 137, "r²SCAN": 137, "PBEsol": 127, "LDA": 131}, "sound_speed_along_c_km_per_s": {"r²SCAN+rVV10": 10.88, "r²SCAN": 10.88, "PBEsol": 10.54, "LDA": 10.58}, "gap_eV": {"r²SCAN+rVV10": 3.84, "r²SCAN": 3.81, "PBEsol": 3.23, "LDA": 3.75, "HSE06": 4.57}, "lattice_constants_A": {"r²SCAN+rVV10": [3.109, 4.76], "r²SCAN": [3.112, 4.767], "PBEsol": [3.116, 4.76], "LDA": [3.092, 4.716]}, "what_explains_them_in_r²SCAN+rVV10": {"c_over_a": 1.531, "mean_u": 0.3856, "least_and_most_buckling_of_a_column_A": [0.46, 0.75], "volume_per_cation_site_A3": 19.92, "density_g_per_cm3": 3.192, "by_element": {"Al": {"coordination": 4.0, "bond_A": 1.902, "bader_charge_e": 2.5, "born_charge_11_33_e": [2.56, 2.78], "shift_against_N_pm_per_MV_per_cm": 0.25, "shift_against_N_pm_per_percent_of_strain": 1.31}, "B": {"coordination": 3.5, "bond_A": 1.609, "bader_charge_e": 2.21, "born_charge_11_33_e": [2.43, 2.35], "shift_against_N_pm_per_MV_per_cm": 0.17, "shift_against_N_pm_per_percent_of_strain": 0.18}, "N": {"coordination": 3.4, "bond_A": 1.807, "bader_charge_e": -2.45, "born_charge_11_33_e": [-2.54, -2.71]}}, "mean_stress_in_the_plane_GPa": 10.7, "effective_polar_frequency_11_33_per_cm": [606, 598], "ions'_part_of_the_permittivity_33": {"linear": 5.9, "between fields of ±1 MV/cm": 5.9}, "with_the_ions_clamped": {"e33_C_per_m2": -0.33, "C33_GPa": 472}, "ions'_part_of_e33_C_per_m2": {"linear": 2.54, "between strains of ±0.5%": 2.54}}}}, "changes": {"from": "AlN with B on 16.7% of the cation sites, as a (0001) film at 0% biaxial strain", "the wurtzite phase's static permittivity along c": {"r²SCAN+rVV10": 0.37, "r²SCAN": 0.28, "PBEsol": 0.76, "LDA": 0.77, "methods_agree_on_the_sign": "yes"}, "the wurtzite phase's e33, in C/m²": {"r²SCAN+rVV10": 1.03, "r²SCAN": 1.04, "PBEsol": 1.01, "LDA": 0.92, "methods_agree_on_the_sign": "yes"}, "the wurtzite phase's d33 with its plane clamped, in pm/V": {"r²SCAN+rVV10": 3.87, "r²SCAN": 3.83, "PBEsol": 4.4, "LDA": 4.08, "methods_agree_on_the_sign": "yes"}, "the wurtzite phase's thickness coupling kt², in %": {"r²SCAN+rVV10": 10.3, "r²SCAN": 10.0, "PBEsol": 10.9, "LDA": 10.4, "methods_agree_on_the_sign": "yes"}, "the wurtzite phase's C33, in GPa": {"r²SCAN+rVV10": -79, "r²SCAN": -75, "PBEsol": -83, "LDA": -92, "methods_agree_on_the_sign": "yes"}}, "r²SCAN+rVV10_structure_of_the_wurtzite_phase": {"cell_A": [[9.326, 0.0, 0.0], [0.0, 10.769, 0.0], [0.0, 0.0, 9.519]], "fractional_positions": {"Al": "0.9960 0.9987 0.9997; 0.1700 0.2541 0.9980; 0.0055 0.1675 0.2496; 0.1751 0.4247 0.2528; 0.0032 0.9995 0.4988; 0.1729 0.2521 0.4997; 0.0024 0.1672 0.7504; 0.1713 0.4282 0.7388; 0.9955 0.4973 0.0024; 0.1701 0.7468 0.9963; 0.9947 0.6615 0.2501; 0.1723 0.9131 0.2521; 0.0046 0.5035 0.4969; 0.1757 0.7465 0.4967; 0.9985 0.6677 0.7489; 0.1708 0.9143 0.7425; 0.3363 0.0024 0.9979; 0.5003 0.2488 0.9970; 0.3363 0.1686 0.2553; 0.4906 0.4374 0.2539; 0.4953 0.2589 0.5029; 0.3358 0.1721 0.7434; 0.3364 0.5076 0.9829; 0.4908 0.7504 0.0046; 0.4852 0.9150 0.2466; 0.4879 0.7456 0.4817; 0.4964 0.9126 0.7456; 0.8333 0.2509 0.0053; 0.6633 0.1750 0.2446; 0.6557 0.0035 0.4970; 0.8331 0.2483 0.4972; 0.6684 0.1632 0.7569; 0.8297 0.4149 0.7512; 0.6668 0.5056 0.0092; 0.8179 0.7489 0.0023; 0.8222 0.9138 0.2447; 0.6560 0.4962 0.4900; 0.8290 0.7526 0.4977; 0.6467 0.6602 0.7479; 0.8233 0.9166 0.7546", "B": "0.3350 0.9995 0.5075; 0.5368 0.4009 0.7646; 0.3295 0.6646 0.2506; 0.3282 0.5132 0.5069; 0.3285 0.6659 0.7396; 0.6615 0.9988 0.0094; 0.8687 0.3997 0.2698; 0.6961 0.6454 0.2677", "N": "0.9973 0.9959 0.1980; 0.1718 0.2559 0.1977; 0.0035 0.1682 0.4459; 0.1845 0.4268 0.4510; 0.9964 0.9968 0.6978; 0.1679 0.2557 0.6951; 0.0005 0.1681 0.9494; 0.1670 0.4215 0.9397; 0.9848 0.4850 0.2060; 0.1701 0.7391 0.1979; 0.9991 0.6717 0.4459; 0.1863 0.9237 0.4525; 0.9910 0.5007 0.6920; 0.1780 0.7441 0.6946; 0.9925 0.6682 0.9501; 0.1677 0.9164 0.9416; 0.3276 0.0075 0.1905; 0.4977 0.2652 0.1937; 0.3370 0.1521 0.4556; 0.4742 0.4279 0.4489; 0.3352 0.0038 0.6766; 0.5083 0.2702 0.7044; 0.3342 0.1679 0.9392; 0.5081 0.4152 0.9224; 0.3287 0.5232 0.1829; 0.4527 0.7498 0.1974; 0.3287 0.6490 0.4228; 0.4789 0.9251 0.4471; 0.3194 0.5314 0.6703; 0.4780 0.7416 0.6845; 0.3324 0.6688 0.9107; 0.5153 0.9250 0.9483; 0.6582 0.0018 0.1786; 0.8391 0.2698 0.2051; 0.6615 0.1719 0.4417; 0.8378 0.4148 0.4262; 0.6607 0.0010 0.6912; 0.8328 0.2484 0.6950; 0.6684 0.1500 0.9574; 0.8278 0.4162 0.9462; 0.6585 0.5252 0.2048; 0.8108 0.7351 0.2032; 0.6674 0.6646 0.4261; 0.8271 0.9202 0.4416; 0.6501 0.4851 0.6941; 0.8217 0.7474 0.6953; 0.6557 0.6666 0.9417; 0.8115 0.9236 0.9566"}}, "run_times": ["one phase's search with PET-MAD, and its r²SCAN+rVV10 relaxations in our DFT code (96 atoms): 140 s on 4 vCPUs (AMD EPYC).", "one phase's search with PET-MAD, and its r²SCAN+rVV10 relaxations in our DFT code (96 atoms): 214 s on 8 vCPUs (AMD EPYC).", "one phase's r²SCAN+rVV10 relaxations in our DFT code as a clamped film, with starts and steps from PET-MAD (96 atoms): 348 s on 4 vCPUs (AMD EPYC).", "r²SCAN+rVV10 relaxations and responses to fields and strains, for 1 phase, in our DFT code (96 atoms): 727 s on 8 vCPUs (AMD EPYC).", "the phases relaxed again in r²SCAN, in our DFT code, with steps from PET-MAD (96 atoms): 77 s on 4 vCPUs (AMD EPYC).", "r²SCAN relaxations and responses to fields and strains, for 1 phase, in our DFT code (96 atoms): 475 s on 8 vCPUs (AMD EPYC).", "the phases relaxed again in PBEsol, in our DFT code, with steps from PET-MAD (96 atoms): 60 s on 4 vCPUs (AMD EPYC).", "PBEsol relaxations and responses to fields and strains, for 1 phase, in our DFT code (96 atoms): 322 s on 8 vCPUs (AMD EPYC).", "the phases relaxed again in LDA, in our DFT code, with steps from PET-MAD (96 atoms): 87 s on 4 vCPUs (AMD EPYC).", "LDA relaxations and responses to fields and strains, for 1 phase, in our DFT code (96 atoms): 282 s on 8 vCPUs (AMD EPYC).", "HSE06 single points in our DFT code, with a search for lower electronic states (96 atoms): 14 s on one H200."]}